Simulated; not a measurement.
{"material": "amorphous Si₇₆La₂₄ oxynitride with 66% N", "family": "silicate glasses and oxynitrides", "design": {"base": "Si", "second": "La", "second_percent": 24, "third": null, "third_percent": 0, "fourth": null, "fourth_percent": 0, "nitrogen": 66}, "nominal_atomic_percent": {"La": 9.94, "N": 38.65, "O": 19.91, "Si": 31.49}, "method": "One cell of this glass, which learned potentials quenched from the melt and DFT then relaxed. One cell's values scatter about the glass's. Springs kept the hot anions from pairing. So fast a quench leaves more disorder than a real glass has, and the composition may really crystallise or unmix. VASP then calculated the cells in r²SCAN+rVV10 at one k-point, without spin. A cell counts as relaxed if no force is over 0.15 eV/Å. A learned potential proposes how the ions follow a strain or a field, and directions in which it slides are pinned. That can leave one cell's modulus a fifth too high. The moduli are Voigt's averages, an upper bound. Neighbours are counted within 1.32 times the cation's usual distance to its three nearest anions, and their means are over the cations. The mean bond length averages each kind of bond's median. The formation energy is from the elements' crystals and molecules, whose runs had their own cutoff and k-meshes, with no correction. The electrons' responses are plain r²SCAN's. The spectrum is of independent electrons on a finer mesh, with the empty bands raised by HSE06's shift. Tauc's line is fitted where α is 30,000 to 200,000 per cm, and no gap is given where it ends well below the cells' lowest transitions. The index is at 633 nm, from ε∞ in a finite field, with that spectrum's dispersion.", "check_against_measurements": {"summary": "Against measurements on dense films and bulk glasses of oxides and oxynitrides, this method's mean error, and its root-mean-square error in a change, were: density 1% low and 5% (45 cases); Young's modulus 18% low and 21% (29 cases); index 1% high and 3% (34 cases); dielectric constant κ 3% low and 37% (76 cases); Tauc gap 13% low and 23% (31 cases, and 1 with no value). Over amorphous materials of all sorts, they were 1% high and 2% for 50 bond lengths, and 1% high and 13% for 53 coordination numbers. No formation energy or thermal conductivity was compared.", "properties": {"density": {"bar": "met", "least_change_taken_as_resolved": "12%"}, "Young's modulus": {"bar": "missed, with an error in a change of 21% (23% among films), against a bar of 11% and 64% for predicting no change", "least_change_taken_as_resolved": "26%"}, "refractive index": {"bar": "missed, with an error in a change of 4.1% among films, against a bar of 3.5% and 19% for predicting no change", "least_change_taken_as_resolved": "7%"}, "dielectric constant κ": {"bar": "missed, with an error in a change of 37% (45% among films), against a bar of 15% and 90% for predicting no change", "least_change_taken_as_resolved": "45%"}, "Tauc gap": {"bar": "missed, with an error in a change of 23%, against a bar of 9% and 39% for predicting no change", "least_change_taken_as_resolved": "26%"}, "mean bond length": {"bar": "missed, with an error in a change of 2.7% among films, against a bar of 2% and 22% for predicting no change", "least_change_taken_as_resolved": "4%"}, "mean coordination number": {"bar": "missed, with an error in a change of 13% (15% among films), against a bar of 10% and 69% for predicting no change", "least_change_taken_as_resolved": "17%"}}}, "atoms_in_the_cell": {"La": 10, "N": 38, "O": 20, "Si": 31}, "density_g_per_cm3": 4.034, "youngs_modulus_gpa": 145.811, "mean_coordination": 4.732, "mean_bond_length_angstrom": 2.028, "formation_energy_ev_per_atom": -1.933, "static_dielectric_constant": 12.965, "refractive_index": 2.02, "tauc_gap_ev": 4.272, "bulk_modulus_gpa": 113.564, "shear_modulus_gpa": 56.691, "electronic_dielectric_constant": 3.956, "hse06_gap_between_levels_at_gamma_ev": 4.01, "failures": [], "structure_from_the_learned_potential": {"cubic_cell_side_angstrom": 10.867, "positions_angstrom": {"La": [[1.251, 9.593, 7.487], [3.252, 8.097, 1.582], [1.794, 5.173, 10.392], [10.675, 2.665, 7.701], [9.768, 3.978, 3.845], [9.67, 7.983, 4.923], [3.38, 1.526, 5.892], [9.612, 9.685, 0.213], [5.438, 4.972, 1.174], [6.312, 2.486, 3.32]], "N": [[1.033, 2.789, 9.882], [2.637, 8.225, 3.869], [7.525, 8.836, 6.542], [3.03, 8.21, 6.659], [6.875, 0.738, 2.032], [9.539, 7.882, 2.008], [2.829, 0.797, 10.563], [10.297, 7.372, 10.264], [7.21, 6.246, 6.059], [10.048, 2.837, 1.204], [3.334, 9.289, 9.113], [7.584, 0.418, 7.909], [9.759, 4.924, 6.053], [4.971, 4.119, 6.414], [7.516, 3.449, 5.297], [8.079, 6.666, 8.596], [5.307, 7.921, 4.998], [1.816, 2.098, 2.23], [5.084, 10.026, 6.934], [10.253, 1.558, 3.768], [2.394, 10.216, 2.163], [9.346, 9.359, 8.721], [1.804, 1.184, 7.771], [3.754, 3.001, 8.881], [10.418, 7.466, 7.313], [6.237, 10.637, 4.509], [7.601, 4.023, 7.738], [5.925, 5.107, 9.619], [1.315, 4.15, 3.958], [3.952, 3.235, 3.907], [0.297, 0.638, 0.886], [5.439, 7.533, 8.18], [5.052, 0.717, 9.179], [9.827, 10.534, 6.158], [7.048, 9.143, 1.921], [3.424, 5.853, 4.987], [9.492, 1.494, 9.578], [5.79, 5.31, 3.77]], "O": [[0.288, 9.757, 3.994], [8.765, 10.144, 3.715], [2.321, 10.721, 5.039], [7.676, 7.26, 3.702], [10.062, 5.338, 1.393], [7.443, 10.733, 10.494], [2.943, 4.551, 1.638], [7.123, 6.564, 1.138], [6.836, 2.381, 9.625], [8.572, 4.474, 10.266], [4.004, 6.58, 10.634], [0.429, 4.962, 8.262], [1.04, 6.167, 5.798], [5.728, 1.766, 6.795], [5.035, 2.716, 0.541], [3.496, 5.606, 8.38], [7.836, 3.959, 2.036], [1.256, 6.927, 1.173], [4.931, 10.008, 0.44], [2.363, 3.936, 6.569]], "Si": [[7.014, 7.35, 7.403], [4.814, 6.287, 9.218], [10.489, 6.911, 1.006], [3.7, 4.189, 7.587], [5.176, 2.348, 9.859], [7.525, 5.076, 9.135], [6.456, 10.417, 0.911], [10.842, 5.881, 7.01], [7.873, 1.123, 9.443], [4.0, 10.531, 9.995], [1.976, 9.77, 3.765], [0.103, 1.763, 2.249], [10.018, 0.048, 4.497], [8.991, 4.17, 0.922], [4.196, 8.716, 7.76], [6.455, 3.238, 6.656], [10.641, 1.975, 10.695], [7.215, 10.374, 3.188], [4.577, 4.65, 4.727], [2.54, 3.538, 2.877], [8.624, 10.036, 7.321], [5.895, 0.409, 7.735], [1.993, 5.005, 5.227], [8.109, 4.79, 6.278], [2.353, 1.87, 9.232], [9.543, 7.643, 8.778], [7.845, 7.625, 2.059], [6.4, 6.639, 4.581], [3.532, 7.596, 5.165], [6.036, 9.402, 5.611], [2.05, 0.689, 1.224]]}}, "structure_relaxed_by_dft": {"cubic_cell_side_angstrom": 10.86, "positions_angstrom": {"La": [[1.238, 9.582, 7.468], [3.274, 8.069, 1.594], [1.774, 5.187, 10.379], [10.618, 2.674, 7.699], [9.758, 3.972, 3.849], [9.663, 7.947, 4.906], [3.347, 1.572, 5.917], [9.579, 9.7, 0.233], [5.429, 4.953, 1.188], [6.305, 2.465, 3.348]], "N": [[1.011, 2.801, 9.897], [2.654, 8.237, 3.871], [7.534, 8.824, 6.55], [3.026, 8.2, 6.657], [6.885, 0.745, 2.029], [9.538, 7.869, 2.008], [2.809, 0.797, 10.54], [10.347, 7.351, 10.246], [7.249, 6.247, 6.052], [10.022, 2.827, 1.232], [3.332, 9.283, 9.099], [7.583, 0.425, 7.893], [9.774, 4.889, 6.069], [4.962, 4.112, 6.415], [7.523, 3.445, 5.297], [8.072, 6.653, 8.615], [5.316, 7.908, 5.008], [1.825, 2.087, 2.236], [5.088, 10.01, 6.926], [10.263, 1.561, 3.804], [2.413, 10.2, 2.15], [9.337, 9.344, 8.731], [1.743, 1.2, 7.765], [3.722, 2.996, 8.854], [10.385, 7.458, 7.295], [6.276, 10.618, 4.509], [7.605, 4.007, 7.739], [5.907, 5.073, 9.609], [1.31, 4.147, 3.94], [3.949, 3.241, 3.906], [0.294, 0.632, 0.904], [5.445, 7.519, 8.178], [5.034, 0.731, 9.151], [9.831, 10.509, 6.167], [7.073, 9.151, 1.894], [3.416, 5.856, 4.979], [9.477, 1.484, 9.596], [5.791, 5.312, 3.772]], "O": [[0.313, 9.743, 4.014], [8.793, 10.134, 3.695], [2.346, 10.758, 5.008], [7.67, 7.271, 3.689], [10.068, 5.331, 1.384], [7.415, 10.718, 10.464], [2.938, 4.549, 1.63], [7.112, 6.559, 1.132], [6.818, 2.379, 9.621], [8.563, 4.454, 10.271], [4.007, 6.566, 10.633], [0.453, 4.978, 8.253], [1.01, 6.194, 5.75], [5.73, 1.76, 6.759], [5.002, 2.717, 0.535], [3.492, 5.622, 8.367], [7.813, 3.968, 2.047], [1.264, 6.918, 1.211], [4.92, 10.012, 0.435], [2.344, 3.965, 6.554]], "Si": [[7.024, 7.342, 7.408], [4.818, 6.277, 9.214], [10.493, 6.907, 1.003], [3.685, 4.201, 7.58], [5.153, 2.362, 9.839], [7.515, 5.059, 9.139], [6.447, 10.422, 0.904], [10.843, 5.882, 6.997], [7.858, 1.124, 9.432], [3.989, 10.534, 9.978], [1.996, 9.775, 3.753], [0.108, 1.76, 2.271], [10.031, 0.04, 4.512], [8.981, 4.165, 0.939], [4.198, 8.704, 7.753], [6.451, 3.239, 6.649], [10.622, 1.971, 10.711], [7.239, 10.368, 3.177], [4.572, 4.651, 4.725], [2.541, 3.531, 2.871], [8.623, 10.023, 7.326], [5.89, 0.409, 7.718], [1.977, 5.022, 5.203], [8.122, 4.782, 6.285], [2.316, 1.884, 9.227], [9.542, 7.63, 8.787], [7.845, 7.624, 2.046], [6.411, 6.636, 4.589], [3.535, 7.593, 5.161], [6.052, 9.387, 5.611], [2.054, 0.683, 1.221]]}}, "run_times": ["melt and quench on the learned potential PET-MAD-S 1.6 (with VASP's single points, to correct its pressure), 6 runs (99 to 104 atoms): 3,523 to 9,065 s each on 4 vCPUs (AMD EPYC, Intel Xeon).", "r²SCAN+rVV10 relaxation in VASP, 6 runs (99 to 104 atoms): 258 to 1,079 s each on 16 vCPUs (AMD EPYC, Intel Xeon).", "r²SCAN response to a field in VASP, 4 runs (99 to 101 atoms): 1,915 to 2,732 s each on 16 vCPUs (AMD EPYC).", "r²SCAN+rVV10 force constants in VASP, 4 runs (99 to 101 atoms): 719 to 1,034 s each on 16 vCPUs (AMD EPYC).", "r²SCAN+rVV10 elastic constants in VASP, 6 runs (99 to 104 atoms): 800 to 1,366 s each on 16 vCPUs (AMD EPYC, Intel Xeon).", "HSE06 levels in VASP, 4 runs (99 to 101 atoms): 146 to 227 s each on 16 vCPUs (AMD EPYC, Intel Xeon).", "r²SCAN optical spectrum in VASP, 4 runs (99 to 101 atoms): 506 to 1,023 s each on 16 vCPUs (AMD EPYC, Intel Xeon)."]}